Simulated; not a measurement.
{"formula": "WMnIr6", "space_group": "P4/mmm", "property": "surface energy and work function", "of": {"face": "(1 0 0)", "terminations": ["MnIr, with 2 Ir at 1.37 Å beneath it as cut", "2 Ir, with WIr at 1.35 Å beneath it as cut"]}, "method": {"name": "r²SCAN on a slab", "program": "dft", "known_error": "In our r²SCAN tests on four faces of Fe and Ni, work functions were 0.25 to 1.0 eV too low, and Fe's mean surface energy matched measurement; other magnets' are untested."}, "notes": ["The slab was started in the crystal's magnetic order, and no other was tried at the face.", "The surface stress is rough: in our test on one face of a metal, it went from 0.8 to 1.9 N/m with the mesh and the thickness.", "The moments are sizes, for each element's outermost atoms, however deep those lie. Each is within a sphere whose radius is about 0.4 of its atom's shortest bond, so a change in that bond at the face changes the value by that alone.", "The cut breaks 28.6 Ir–Ir (2.72 to 2.75 Å), 23.9 Mn–Ir (2.72 to 2.73 Å) and 4.8 W–Ir (2.72 Å) bonds per nm², for the two new faces together.", "The slab's two sides differ, so its energy and stress are their means, and any pair of numbers is in the order of the terminations.", "The slab is bare and stoichiometric. A learned potential (PET-OMat) chose its cut and starting positions, from which r²SCAN relaxed it, with its middle held. A reconstruction may have been missed, and no other thickness was tried.", "The values leave out spin–orbit coupling.", "The remaining notes are on the crystal's structure and ground state.", "r²SCAN can give a metal moments that are too large, or that the real one lacks, and can choose the wrong order."], "values": {"mean_surface_energy_J_per_m2": 2.92, "work_function_eV": [4.34, 4.7], "mean_tensile_surface_stress_averaged_over_directions_N_per_m": 2.6, "outer_atoms_move_out_from_slab_middle_A": [{"Mn": -0.01, "Ir": -0.14}, {"Ir": -0.09}], "moment_within_spheres_of_topmost_atoms_μB": [{"Mn": 4.12}, {"Mn": 3.79}], "their_moment_within_spheres_in_the_crystal_μB": [{"Mn": 3.71}, {"Mn": 3.71}]}, "structure": {"cell": {"a": 5.443, "c": 3.85}, "sites": [["W", "1a", 0, 0, 0], ["Mn", "1c", 0.5, 0.5, 0], ["Ir", "2f", 0, 0.5, 0], ["Ir", "4k", 0.2478, 0.2478, 0.5]], "relaxed_in": "r²SCAN", "starting_structure": "a calculated one from the Alexandria database", "slab": {"atoms": 16, "thickness_A": 10.9, "surface_cell": {"a": 3.85, "b": 5.44, "gamma": 90.0}}}, "ground_state": {"method": "r²SCAN", "program": "dft", "energy_above_hull_meV_per_atom": 0, "magnetic_order": "ferromagnetic"}, "notes_on_the_results": {"notes": ["Another cut of this face gives 2.96 J/m²."]}, "run_times": {"this_property": ["The learned potential PET-OMat, first guess at the structure, which DFT may not use (8 atoms): 12 s on 4 vCPUs (Intel Xeon).", "The learned potential PET-OMat, screening and relaxations of candidate slabs, 3 runs (at most 96 atoms): from 27 s (1 face) to 2.3 min (13 faces) on 16 vCPUs, summing to 3.3 min.", "r²SCAN relaxation in a fixed cell, 4 runs (spin-polarised, cell with vacuum): from 51 s (32 atoms, 35 k-points, 5 steps) to 1.9 min (40 atoms, 28 k-points, 6 steps) on 16 vCPUs, summing to 4.7 min.", "r²SCAN single point, 8 runs (spin-polarised): from 28 s (8 atoms, 1,700 k-points) to 2.2 min (40 atoms, 60 k-points, cell with vacuum) on 16 vCPUs (Intel Xeon), summing to 8.6 min.", "Together these used 4.4 vCPU-hours.", "These runs were for 4 cuts of its faces together."]}}